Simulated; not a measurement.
{"formula": "ScFeSi", "space_group": "Pnma", "property": "surface energy and work function", "of": {"face": "(0 0 1)", "termination": "Sc, with Si at 0.42 Å beneath it as cut"}, "method": {"name": "r²SCAN on a slab", "program": "dft", "known_error": "In our r²SCAN tests on four faces of Fe and Ni, work functions were 0.25 to 1.0 eV too low, and Fe's mean surface energy matched measurement; other magnets' are untested."}, "notes": ["The slab was started in the crystal's magnetic order, and no other was tried at the face.", "The surface stress is rough: in our test on one face of a metal, it went from 0.8 to 1.9 N/m with the mesh and the thickness.", "The moments are sizes, for each element's outermost atoms, however deep those lie. Each is within a sphere whose radius is about 0.4 of its atom's shortest bond, so a change in that bond at the face changes the value by that alone.", "The cut breaks 24.8 Sc–Fe (2.92 to 3.00 Å), 16.5 Sc–Si (2.71 to 2.72 Å), 8.3 Fe–Si (2.54 to 2.60 Å) and 8.3 Sc–Sc (3.47 to 3.50 Å) bonds per nm², for the two new faces together.", "The slab is bare and stoichiometric. A learned potential (PET-OMat) chose its cut and starting positions, from which r²SCAN relaxed it. A reconstruction may have been missed, and no other thickness was tried.", "The remaining notes are on the crystal's structure and ground state.", "r²SCAN can give a metal moments that are too large, or that the real one lacks, and can choose the wrong order."], "caution": "The crystal's structure or ground state is in some doubt; see the notes after the results.", "values": {"surface_energy_J_per_m2": 2.05, "work_function_eV": 3.55, "tensile_surface_stress_averaged_over_directions_N_per_m": 1.9, "outer_atoms_move_out_from_slab_middle_A": {"Sc": -0.01}, "moment_within_spheres_of_topmost_atoms_μB": {"Fe": 2.57}, "their_moment_within_spheres_in_the_crystal_μB": {"Fe": 2.39}}, "structure": {"cell": {"a": 6.605, "b": 3.663, "c": 7.626}, "sites": [["Sc", "4c", -0.0315, 0.25, 0.177], ["Fe", "4c", 0.3676, 0.25, 0.9407], ["Si", "4c", 0.2305, 0.25, 0.6248]], "relaxed_in": "r²SCAN", "starting_structure": "a calculated one from the Materials Project", "slab": {"atoms": 48, "thickness_A": 15.3, "surface_cell": {"a": 3.66, "b": 13.21, "gamma": 90.0}}}, "ground_state": {"method": "r²SCAN", "program": "dft", "energy_above_hull_meV_per_atom": 0, "magnetic_order": "antiferromagnetic"}, "notes_on_the_results": {"notes": ["Another cut of this face gives 2.11 J/m².", "The remaining notes are on the crystal's structure and ground state.", "The crystal's relaxation moved far from the starting structure.", "In its magnetic order, a distortion shifts atoms by up to 0.02 Å, which is averaged out in the structure that is given."]}, "run_times": {"this_property": ["The learned potential PET-OMat, first guess at the structure, which DFT may not use (24 atoms): 8 s on 4 vCPUs (Intel Xeon).", "The learned potential PET-OMat, screening and relaxations of candidate slabs, 4 runs: from 77 s (at most 135 atoms, 3 faces) to 2.9 min (at most 96 atoms, 9 faces) on 16 vCPUs, summing to 7.2 min.", "r²SCAN relaxation in a fixed cell, 4 runs (48 atoms, spin-polarised, cell with vacuum): from 2.2 min (30 k-points, 7 steps) to 5.5 min (40 k-points, 5 steps) on 16 vCPUs (AMD EPYC), summing to 16 min.", "r²SCAN single point, 7 runs (spin-polarised): from 71 s (24 atoms, 600 k-points) to 4.9 min (48 atoms, 90 k-points, cell with vacuum) on 16 vCPUs (AMD EPYC), summing to 18 min.", "Together these used 11 vCPU-hours.", "These runs were for 4 cuts of its faces together."]}}